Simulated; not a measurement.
{"formula": "FeScIrO6", "space_group": "P-31c", "property": "orbital make-up of the electronic states", "method": {"name": "r²SCAN+U (U = 2.5 eV on Fe), with Löwdin's projections of the states", "program": "our DFT code", "known_error": "In our tests on eleven compounds of Cr to Ni, VASP's U, which acts on other orbitals than our DFT code's, gave the d states 1 to 9 points more of the valence edge, in one made the lowest empty state another band's, and moved the d states' centre up by up to 0.4 eV and the anion's p down by up to 0.6 in the five where those were compared, while another choice of orbitals often changes a share by 10 to 60% of itself."}, "notes": ["Our DFT code projects the states on free atoms' orbitals, made orthogonal by Löwdin's method, and our own script averages over energy, so counts and shares are approximate.", "A shell's centre is the mean energy of the middle 80% of its filled states, over all its element's atoms, and its marks are the means around their 10% and 90% points. Its count includes its share of the bonds, so a formally empty shell has one too.", "What a shell has below the lowest energy that is counted, as in the 2s bands of N, O and F, is left out, so its count can be short.", "Energies are from the valence-band top, and states are counted down to −12 eV. A shell may have gaps between its marks, so its centre is a mean and needn't be a level. Weight in a distant band can pull a mark far out, and the centre too.", "The U lowers the filled states of the shell that it acts on and raises the empty ones, so these figures depend on its size.", "The shares of the highest filled and the lowest empty state are means over any states that are degenerate with them. Those within 0.3 eV can differ, since a flatter band nearby can outweigh that state.", "The rest of the states lies in shells that aren't named, such as most elements' outer s, or in no orbital, as between the atoms. Most metals' empty p shells aren't projected on, so their neighbours' counts and shares take in part of that weight.", "The d shell of Sc is wide enough to take in part of the neighbours' states, so its weight in the filled states can be too high.", "These states are calculated without spin–orbit coupling, which would split Ir 5d.", "The remaining notes are on the crystal's structure and ground state.", "The magnetic orders were compared without spin–orbit coupling, which is strong on Ir, and can change which is lowest.", "r²SCAN+U can choose the wrong magnetic order, or give one to a crystal that really has none."], "caution": "The crystal's structure or ground state is in some doubt; see the notes after the results.", "values": {"filled_shells": {"Fe 3d": {"electrons_per_atom": 5.6, "centre_eV": -6.44, "lower_mark_eV": -7.8, "upper_mark_eV": -2.6}, "Sc 3d": {"electrons_per_atom": 1.2, "centre_eV": -3.67, "lower_mark_eV": -6.6, "upper_mark_eV": -1.5}, "Ir 5d": {"electrons_per_atom": 6.1, "centre_eV": -5.26, "lower_mark_eV": -7.2, "upper_mark_eV": -0.8}, "O 2p": {"electrons_per_atom": 4.9, "centre_eV": -3.36, "lower_mark_eV": -6.7, "upper_mark_eV": -1.0}}, "shares_within_0.3_eV_of_the_valence_band_top_percent": {"O 2p": 65, "Ir 5d": 28, "Fe 3d": 4, "Sc 3d": 1, "the rest": 2}, "shares_within_0.3_eV_of_the_conduction_band_bottom_percent": {"Ir 5d": 50, "O 2p": 44, "Sc 3d": 2, "Fe 3d": 1, "the rest": 4}, "shares_of_the_highest_filled_state_percent": {"O 2p": 67, "Ir 5d": 27, "Fe 3d": 3, "Sc 3d": 1, "the rest": 1}, "shares_of_the_lowest_empty_state_percent": {"Ir 5d": 56, "O 2p": 38, "Sc 3d": 2, "the rest": 4}, "other_spins_edge_below_the_valence_band_top_eV": 0.59, "other_spins_edge_above_the_conduction_band_bottom_eV": 1.45, "top_and_bottom_have_opposite_spins": true}, "structure": {"cell": {"a": 5.09, "c": 8.705}, "sites": [["Fe", "2b", 0, 0, 0], ["Sc", "2c", "1/3", "2/3", 0.25], ["Ir", "2d", "2/3", "1/3", 0.25], ["O", "12i", 0.0224, 0.3476, 0.6263]], "relaxed_in": "r²SCAN+U (U = 2.5 eV on Fe)", "starting_structure": "a calculated one from the Alexandria database"}, "ground_state": {"method": "r²SCAN+U", "program": "our DFT code", "energy_above_hull_meV_per_atom": 99, "magnetic_order": "ferrimagnetic"}, "notes_on_the_results": {"notes": ["The remaining notes are on the crystal's structure and ground state.", "The electrons with a U may settle in several states, and this is the lowest that a search found in this cell.", "The crystal has moments on Ir, which has no U, and in our tests on such compounds so narrow a gap in r²SCAN+U was typically a seventh of HSE06's."]}, "run_times": {"this_property": ["Our DFT code, r²SCAN+U single point with density of states (18 atoms, 196 k-points, 1,183-point k-mesh for the density of states, spin-polarised): 44 s on 16 vCPUs (AMD EPYC)."]}}